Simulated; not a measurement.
{"material": "NiAs on AlP(001)", "family": "semiconductors under one contact", "design": {"semiconductor": "AlP", "face": "(001)", "contact": "NiAs"}, "name": "NiAs on AlP(001)", "semiconductor": "AlP", "semiconductor_face": "(001)", "contact": "NiAs", "contact_structure": "NiAs type", "contact_space_group": "P6_3/mmc", "spin": "none, so any magnetic order is left out", "terminating_element": null, "segregated_element": null, "method": "Periodic cells of alternating semiconductor and contact, each with two interfaces and its own orientation of the contact, which takes the strain. The learned potential PET-MAD chose each cell's endings and arrangement. Our DFT code then relaxed all but the semiconductor's middle in r²SCAN (PAW, 480 eV). A barrier joins r²SCAN's Fermi level to the bulk's HSE06 band edges through the electrostatic potential in that middle, with spin–orbit coupling in the valence edge. It and the interface energy are means of the cell's two interfaces. The interface energy is against the bulk semiconductor and the strained contact, whose strain energy is the learned potential's, at the chemical potentials given, which are in the middle of any range that is left free, and against the pure element for any added atoms. That with no reservoir has each cell at the potentials that favour it least, of those that the two crystals allow. A relaxation has settled once its forces are under 0.12 eV/Å and the next step promises under 0.03 eV, or once they are under 0.35 eV/Å and two steps have gained under 0.03 eV.", "check_against_measurements": {"summary": "The calculated electron barriers were compared with 84 published values, for cleanly laid metals and a few silicides on 16 semiconductors, and their difference between two semiconductors under one contact was 0.42 eV off (root mean square), or 0.38 eV without two partly finished cases. Diamond, SiC, GaN and ZnO were then set aside, as their barriers had been 0.6 to 1.2 eV off in separate checks of changing the contact, and on the other eleven it was 0.30 eV off, against 0.58 eV for predicting none, with barriers that were 0.16 eV too low on average, and nearly 0.4 eV on ZnS, ZnTe and CdTe. The difference between two contacts on one III–V crystal was worse than predicting none, and so was that between two nitrides or other such compounds on Si or Ge. On Ge, counting a later comparison, six of the seven contacts that were calculated under 0.35 eV measure 0.49 to 0.60. The ordered alloys, InAs, GaSb, AlSb, AlP, BP, BAs, BeTe, CdSe, the polar faces of CdS, compound contacts on any of these but Si and Ge, hole barriers, interface energies and the effect of changing the face are unchecked.", "properties": {"electron barrier": {"bar": "missed, with an error in a change of 0.42 eV, against a bar of 0.40 and 1.50 for predicting no change, once two partly finished cases are counted", "least_change_taken_as_resolved": "0.45 eV"}}, "failed": {"a barrier's change between two contacts on one III–V crystal": "an error in a change of 0.22 eV, against a bar of 0.40 and 0.17 for predicting no change", "a barrier's change between two nitrides or other such compounds on Si or Ge": "an error in a change of 0.36 eV, against a bar of 0.40 and 0.26 for predicting no change"}}, "notes": ["with one cell, the barrier is that of the arrangement found, and another search could give a different one", "arsenic's chemical potential is against its layers as r²SCAN relaxed them, which lie much further apart than in grey arsenic", "every interface is clean and at 0 K; the search lets the outer 3 to 4 Å of each crystal mix, which for a reactive metal can take up most or all of the contact, as that may be only 11 Å thick", "the search is short and can miss the lowest arrangement, and the barriers have no image lowering or band bending", "the k-mesh is shifted to leave out the zone's centre, so states at a band's very edge aren't sampled; a negative barrier means that the Fermi level lies in the band, and its size is rough", "VASP supplied the band edges' small steps from the k-mesh to the true extrema, and the spin–orbit shift"], "electron_barrier_eV": 0.83, "hole_barrier_eV": 1.43, "hse06_band_gap_eV": 2.26, "interface_energy_J_per_m2": 1.16, "interface_energy_with_no_reservoir_J_per_m2": 1.38, "values_are": "means over the cells", "cells_without_a_result": 0, "barrier_standard_error_eV": 0.14, "barrier_standard_error_is": "from the 0.14 eV by which such a contact's cells usually scatter", "chemical_potentials_against_the_elements_eV": {"Al": -0.75, "P": -0.75, "Ni": -0.29, "As": -0.29}, "cells": [{"contact_face": "(10-10)", "contact_strains_percent": [3.5, -3.9], "area_angstrom2": 89.8, "formula": "Al55As45Ni51P54", "electron_barrier_eV": 0.83, "hole_barrier_eV": 1.43, "interface_energy_J_per_m2": 1.16, "rough_electron_barriers_at_the_semiconductors_upper_and_lower_faces_from_the_field_in_its_middle_eV": [0.95, 0.7], "k_mesh": [4, 4, 1], "largest_force_eV_per_angstrom": 0.064, "relaxation_settled": true, "thickest_mixed_layer_angstrom": 0.2, "contact_atoms": 96, "contact_atoms_over_3.6_angstrom_from_the_semiconductors": 61, "structure_from_the_learned_potential": {"lattice_angstrom": [[3.869, 7.738, 0.0], [-7.738, 7.738, 0.0], [-4.591, 1.984, 39.78]], "species": ["Ni", "Ni", "Ni", "Ni", "Ni", "Ni", "Ni", "Ni", "Ni", "Ni", "As", "As", "As", "As", "As", "As", "As", "As", "As", "As", "Ni", "Ni", "Ni", "Ni", "Ni", "Ni", "Ni", "Ni", "Ni", "Ni", "P", "P", "Al", "P", "P", "P", "P", "Al", "Al", "Al", "Al", "Al", "Al", "P", "P", "P", "P", "P", "P", "Al", "Al", "Al", "Al", "Al", "Al", "P", "P", "P", "P", "P", "P", "Al", "Al", "Al", "Al", "Al", "Al", "P", "P", "P", "P", "P", "P", "Al", "Al", "Al", "Al", "Al", "Al", "P", "P", "P", "P", "P", "P", "Al", "Al", "Al", "Al", "Al", "Al", "P", "P", "P", "P", "P", "P", "Al", "Al", "Al", "Al", "Al", "Al", "P", "P", "P", "P", "P", "P", "Al", "Al", "Al", "Al", "Al", "Al", "P", "P", "P", "P", "P", "P", "Al", "Al", "Al", "Al", "Al", "Al", "P", "P", "P", "P", "P", "P", "Al", "Al", "Al", "Al", "Al", "Al", "Ni", "As", "As", "As", "As", "As", "Ni", "Ni", "Ni", "Ni", "Ni", "Ni", "Ni", "Ni", "Ni", "Ni", "As", "As", "As", "As", "As", "As", "As", "As", "As", "As", "Ni", "Ni", "Ni", "Ni", "Ni", "Ni", "Ni", "Ni", "Ni", "Ni", "As", "As", "As", "As", "As", "As", "As", "As", "As", "As", "Ni", "Ni", "Ni", "Ni", "Ni", "Ni", "Ni", "Ni", "Ni", "Ni", "As", "As", "As", "As", "As", "As", "As", "As", "As", "As"], "cartesian_positions_angstrom": [[2.269, 6.117, -15.172], [-0.147, 10.789, -15.018], [-6.235, 7.683, -15.065], [1.184, 8.504, -14.934], [0.277, 2.171, -14.844], [-3.0, 9.265, -14.747], [-1.163, 13.182, -14.689], [-1.953, 6.896, -15.106], [-0.669, 4.605, -14.877], [-4.312, 11.552, -14.783], [-5.227, 9.544, -13.782], [3.274, 7.88, -13.924], [0.153, 6.629, -13.914], [-2.834, 4.865, -14.038], [-2.23, 11.269, -13.652], [0.365, 9.739, -12.92], [-5.722, 6.821, -12.828], [-0.111, 3.003, -12.657], [2.677, 5.118, -12.854], [-2.282, 7.752, -12.882], [-3.646, 5.985, -12.257], [0.468, 5.164, -12.168], [-5.899, 10.227, -11.496], [-4.242, 8.423, -11.96], [-3.32, 11.944, -11.567], [-3.951, 14.797, -11.788], [-1.86, 9.775, -11.847], [-0.145, 7.774, -11.704], [-3.928, 3.686, -11.198], [-1.851, 2.141, -11.288], [0.103, 1.288, -10.625], [-3.806, 10.055, -10.542], [-1.783, 4.616, -11.441], [-0.02, 9.46, -10.23], [-3.891, 5.627, -10.142], [-0.123, 6.06, -10.248], [-3.884, 13.45, -10.088], [-5.801, 9.699, -9.058], [-2.007, 9.742, -8.927], [2.052, 9.631, -8.912], [1.84, 5.762, -8.904], [-5.817, 5.796, -8.82], [-1.982, 5.85, -8.788], [-1.898, 3.835, -7.527], [-5.859, 11.559, -7.558], [-5.767, 7.807, -7.58], [-1.931, 11.603, -7.476], [1.953, 7.716, -7.538], [-1.963, 7.813, -7.514], [0.028, 0.008, -6.173], [0.0, 3.856, -6.134], [0.004, 7.757, -6.163], [0.023, 11.592, -6.145], [-3.88, 7.756, -6.145], [-3.9, 11.598, -6.162], [0.0, 1.935, -4.788], [0.0, 5.804, -4.788], [0.0, 9.673, -4.788], [-3.869, 5.804, -4.788], [-3.869, 9.673, -4.788], [-3.869, 13.542, -4.788], [-5.804, 5.804, -3.42], [-5.804, 9.673, -3.42], [1.935, 5.804, -3.42], [1.935, 9.673, -3.42], [-1.935, 5.804, -3.42], [-1.935, 9.673, -3.42], [-5.804, 7.738, -2.052], [-5.804, 11.608, -2.052], [1.935, 7.738, -2.052], [-1.935, 3.869, -2.052], [-1.935, 7.738, -2.052], [-1.935, 11.608, -2.052], [0.0, 11.608, -0.684], [-3.869, 7.738, -0.684], [-3.869, 11.608, -0.684], [0.0, 0.0, -0.684], [0.0, 3.869, -0.684], [0.0, 7.738, -0.684], [-3.869, 5.804, 0.684], [-3.869, 9.673, 0.684], [-3.869, 13.542, 0.684], [0.0, 1.935, 0.684], [0.0, 5.804, 0.684], [0.0, 9.673, 0.684], [1.935, 9.673, 2.052], [-1.935, 5.804, 2.052], [-1.935, 9.673, 2.052], [-1.935, 13.542, 2.052], [-5.804, 9.673, 2.052], [1.935, 5.804, 2.052], [-1.935, 3.869, 3.42], [-1.935, 7.738, 3.42], [-1.935, 11.608, 3.42], [-5.804, 7.738, 3.42], [-5.804, 11.608, 3.42], [1.935, 7.738, 3.42], [0.0, 0.0, 4.788], [0.0, 3.869, 4.788], [0.0, 7.738, 4.788], [-3.869, 3.869, 4.788], [-3.869, 7.738, 4.788], [-3.869, 11.608, 4.788], [-0.009, 1.929, 6.165], [0.01, 5.799, 6.153], [0.002, 9.678, 6.149], [-3.861, 5.807, 6.168], [-3.877, 9.663, 6.159], [-3.873, 13.553, 6.16], [-1.93, 9.684, 7.513], [-1.914, 5.806, 7.528], [-5.806, 5.823, 7.528], [1.922, 9.657, 7.535], [-5.813, 9.662, 7.536], [1.933, 5.795, 7.538], [-1.916, 3.86, 8.883], [-1.998, 11.616, 8.874], [-1.854, 7.761, 8.892], [-5.748, 11.597, 8.906], [-5.816, 7.741, 8.932], [1.849, 7.72, 8.933], [-0.044, 11.633, 10.162], [-3.791, 7.816, 10.207], [0.051, 3.856, 10.225], [3.789, 7.664, 10.249], [-3.859, 11.595, 10.372], [-0.025, 7.697, 10.43], [-3.879, 5.849, 11.44], [0.095, 1.889, 11.524], [-0.01, 9.821, 11.69], [-3.721, 9.646, 11.738], [-4.024, 13.534, 11.749], [-0.056, 5.659, 11.765], [-5.809, 6.475, 12.675], [-1.793, 2.276, 12.834], [-5.711, 9.041, 12.945], [-2.152, 5.327, 12.964], [-1.816, 9.685, 13.299], [1.802, 5.688, 13.304], [0.237, 11.126, 13.842], [1.788, 8.073, 14.372], [-1.794, 7.292, 14.456], [-4.022, 11.301, 14.488], [0.575, 2.724, 14.524], [-4.907, 5.344, 14.625], [-0.25, 8.961, 15.279], [-1.612, 2.594, 15.364], [-1.862, 11.039, 15.47], [-2.608, 5.054, 15.501], [1.824, 4.47, 15.506], [0.329, 6.568, 15.581], [-5.306, 9.533, 15.582], [-0.109, 0.54, 15.673], [-3.782, 7.298, 15.688], [-3.276, 13.246, 15.77], [-0.49, 4.589, 16.494], [0.269, 10.859, 16.475], [-3.07, 9.332, 16.534], [-5.912, 7.437, 16.539], [2.51, 6.441, 16.577], [-0.224, 7.871, 17.518], [-5.602, 10.868, 17.562], [-0.978, 1.655, 17.56], [-3.14, 6.07, 17.603], [-2.435, 12.182, 17.631], [-6.574, 8.873, 18.464], [-1.007, 5.905, 18.676], [-3.548, 10.391, 18.708], [1.893, 7.387, 18.662], [-4.196, 4.226, 18.638], [-5.395, 6.506, 18.658], [0.004, 3.524, 18.626], [-2.353, 8.107, 18.563], [-4.551, 12.814, 18.546], [0.817, 9.713, 18.63], [-3.667, 14.745, 19.671], [-2.088, 3.935, 19.703], [-4.469, 8.443, 19.672], [1.074, 5.382, 19.69], [-1.323, 10.003, 19.681], [-4.807, 5.425, 20.688], [0.57, 2.37, 20.645], [-1.72, 7.03, 20.681], [-4.06, 11.642, 20.666], [1.363, 8.553, 20.695], [-5.073, 9.643, 21.658], [0.386, 6.577, 21.702], [-1.914, 11.248, 21.682], [-0.325, 0.443, 21.737], [-2.641, 5.061, 21.734], [-3.795, 7.361, 21.811], [1.62, 4.303, 21.782], [-0.747, 8.912, 21.828], [-3.141, 13.543, 21.758], [-1.562, 2.722, 21.795], [-5.922, 7.636, 22.776], [-0.513, 4.614, 22.88], [-2.94, 9.401, 22.746], [2.468, 6.35, 22.842], [0.155, 10.934, 22.8], [-3.224, 6.05, 23.834], [-5.562, 10.814, 23.757], [-0.12, 7.641, 23.838], [-2.504, 12.419, 23.796], [-0.935, 1.607, 23.823]]}, "structure_relaxed_in_r2scan": {"lattice_angstrom": [[3.869, 7.738, 0.0], [-7.738, 7.738, 0.0], [-4.607, 1.992, 39.788]], "species": ["Ni", "Ni", "Ni", "Ni", "Ni", "Ni", "Ni", "Ni", "Ni", "Ni", "As", "As", "As", "As", "As", "As", "As", "As", "As", "As", "Ni", "Ni", "Ni", "Ni", "Ni", "Ni", "Ni", "Ni", "Ni", "Ni", "P", "P", "Al", "P", "P", "P", "P", "Al", "Al", "Al", "Al", "Al", "Al", "P", "P", "P", "P", "P", "P", "Al", "Al", "Al", "Al", "Al", "Al", "P", "P", "P", "P", "P", "P", "Al", "Al", "Al", "Al", "Al", "Al", "P", "P", "P", "P", "P", "P", "Al", "Al", "Al", "Al", "Al", "Al", "P", "P", "P", "P", "P", "P", "Al", "Al", "Al", "Al", "Al", "Al", "P", "P", "P", "P", "P", "P", "Al", "Al", "Al", "Al", "Al", "Al", "P", "P", "P", "P", "P", "P", "Al", "Al", "Al", "Al", "Al", "Al", "P", "P", "P", "P", "P", "P", "Al", "Al", "Al", "Al", "Al", "Al", "P", "P", "P", "P", "P", "P", "Al", "Al", "Al", "Al", "Al", "Al", "Ni", "As", "As", "As", "As", "As", "Ni", "Ni", "Ni", "Ni", "Ni", "Ni", "Ni", "Ni", "Ni", "Ni", "As", "As", "As", "As", "As", "As", "As", "As", "As", "As", "Ni", "Ni", "Ni", "Ni", "Ni", "Ni", "Ni", "Ni", "Ni", "Ni", "As", "As", "As", "As", "As", "As", "As", "As", "As", "As", "Ni", "Ni", "Ni", "Ni", "Ni", "Ni", "Ni", "Ni", "Ni", "Ni", "As", "As", "As", "As", "As", "As", "As", "As", "As", "As"], "cartesian_positions_angstrom": [[2.337, 6.136, -15.131], [-0.115, 10.79, -15.023], [-6.255, 7.667, -15.055], [1.162, 8.482, -14.95], [0.306, 2.195, -14.843], [-3.012, 9.256, -14.735], [-1.152, 13.159, -14.671], [-1.924, 6.886, -15.159], [-0.693, 4.589, -14.889], [-4.318, 11.54, -14.765], [-5.251, 9.558, -13.785], [3.271, 7.929, -13.887], [0.162, 6.603, -13.947], [-2.832, 4.895, -14.022], [-2.216, 11.271, -13.615], [0.394, 9.738, -12.945], [-5.72, 6.878, -12.824], [-0.1, 3.0, -12.646], [2.668, 5.167, -12.882], [-2.269, 7.711, -12.902], [-3.69, 5.988, -12.237], [0.446, 5.167, -12.19], [-5.87, 10.218, -11.452], [-4.198, 8.484, -12.026], [-3.435, 11.905, -11.588], [-3.945, 14.81, -11.751], [-1.895, 9.747, -11.811], [-0.137, 7.775, -11.717], [-3.933, 3.66, -11.236], [-1.854, 2.133, -11.293], [0.092, 1.298, -10.604], [-3.802, 10.038, -10.51], [-1.796, 4.609, -11.466], [-0.024, 9.445, -10.244], [-3.891, 5.543, -10.128], [-0.102, 6.057, -10.263], [-3.872, 13.412, -10.088], [-5.845, 9.704, -9.035], [-1.999, 9.734, -8.92], [2.054, 9.64, -8.92], [1.849, 5.775, -8.905], [-5.809, 5.792, -8.802], [-1.97, 5.844, -8.801], [-1.897, 3.839, -7.53], [-5.856, 11.57, -7.556], [-5.776, 7.807, -7.574], [-1.931, 11.591, -7.471], [1.956, 7.724, -7.54], [-1.965, 7.803, -7.518], [0.024, 0.007, -6.172], [-0.0, 3.858, -6.137], [0.006, 7.755, -6.171], [0.026, 11.592, -6.151], [-3.884, 7.752, -6.148], [-3.901, 11.598, -6.164], [0.0, 1.935, -4.788], [0.0, 5.804, -4.788], [0.0, 9.673, -4.788], [-3.869, 5.804, -4.788], [-3.869, 9.673, -4.788], [-3.869, 13.542, -4.788], [-5.804, 5.804, -3.42], [-5.804, 9.673, -3.42], [1.935, 5.804, -3.42], [1.935, 9.673, -3.42], [-1.935, 5.804, -3.42], [-1.935, 9.673, -3.42], [-5.804, 7.738, -2.052], [-5.804, 11.608, -2.052], [1.935, 7.738, -2.052], [-1.935, 3.869, -2.052], [-1.935, 7.738, -2.052], [-1.935, 11.608, -2.052], [0.0, 11.608, -0.684], [-3.869, 7.738, -0.684], [-3.869, 11.608, -0.684], [0.0, 0.0, -0.684], [0.0, 3.869, -0.684], [0.0, 7.738, -0.684], [-3.869, 5.804, 0.684], [-3.869, 9.673, 0.684], [-3.869, 13.542, 0.684], [0.0, 1.935, 0.684], [0.0, 5.804, 0.684], [0.0, 9.673, 0.684], [1.935, 9.673, 2.052], [-1.935, 5.804, 2.052], [-1.935, 9.673, 2.052], [-1.935, 13.542, 2.052], [-5.804, 9.673, 2.052], [1.935, 5.804, 2.052], [-1.935, 3.869, 3.42], [-1.935, 7.738, 3.42], [-1.935, 11.608, 3.42], [-5.804, 7.738, 3.42], [-5.804, 11.608, 3.42], [1.935, 7.738, 3.42], [0.0, 0.0, 4.788], [0.0, 3.869, 4.788], [0.0, 7.738, 4.788], [-3.869, 3.869, 4.788], [-3.869, 7.738, 4.788], [-3.869, 11.608, 4.788], [-0.008, 1.93, 6.164], [0.014, 5.798, 6.153], [0.003, 9.68, 6.15], [-3.86, 5.807, 6.165], [-3.88, 9.663, 6.159], [-3.871, 13.553, 6.159], [-1.932, 9.684, 7.512], [-1.912, 5.804, 7.528], [-5.803, 5.828, 7.528], [1.924, 9.659, 7.539], [-5.815, 9.663, 7.54], [1.936, 5.8, 7.543], [-1.912, 3.862, 8.888], [-2.001, 11.62, 8.866], [-1.849, 7.758, 8.88], [-5.744, 11.6, 8.905], [-5.815, 7.742, 8.931], [1.854, 7.726, 8.935], [-0.05, 11.632, 10.153], [-3.782, 7.812, 10.196], [0.059, 3.868, 10.231], [3.793, 7.676, 10.258], [-3.856, 11.604, 10.371], [-0.027, 7.707, 10.425], [-3.892, 5.844, 11.428], [0.125, 1.905, 11.533], [-0.004, 9.821, 11.68], [-3.693, 9.645, 11.714], [-4.034, 13.54, 11.756], [-0.063, 5.678, 11.761], [-5.817, 6.481, 12.668], [-1.784, 2.263, 12.82], [-5.668, 9.041, 12.93], [-2.162, 5.308, 12.94], [-1.811, 9.669, 13.273], [1.787, 5.701, 13.303], [0.278, 11.115, 13.882], [1.762, 8.103, 14.409], [-1.81, 7.278, 14.444], [-4.039, 11.294, 14.489], [0.549, 2.759, 14.532], [-4.898, 5.341, 14.617], [-0.322, 8.955, 15.267], [-1.627, 2.584, 15.378], [-1.874, 11.042, 15.435], [-2.589, 5.066, 15.512], [1.813, 4.482, 15.5], [0.316, 6.567, 15.57], [-5.327, 9.542, 15.533], [-0.114, 0.548, 15.688], [-3.798, 7.303, 15.679], [-3.261, 13.272, 15.757], [-0.484, 4.585, 16.507], [0.247, 10.851, 16.489], [-3.043, 9.326, 16.518], [-5.92, 7.441, 16.533], [2.5, 6.434, 16.587], [-0.223, 7.848, 17.52], [-5.586, 10.826, 17.554], [-0.991, 1.66, 17.563], [-3.142, 6.09, 17.6], [-2.45, 12.241, 17.642], [-6.593, 8.858, 18.488], [-1.026, 5.884, 18.673], [-3.507, 10.406, 18.677], [1.918, 7.398, 18.668], [-4.196, 4.228, 18.611], [-5.352, 6.531, 18.636], [0.028, 3.514, 18.636], [-2.357, 8.102, 18.586], [-4.587, 12.787, 18.555], [0.809, 9.698, 18.637], [-3.653, 14.712, 19.68], [-2.08, 3.924, 19.718], [-4.492, 8.51, 19.661], [1.044, 5.418, 19.696], [-1.314, 10.013, 19.69], [-4.781, 5.401, 20.662], [0.576, 2.342, 20.657], [-1.706, 7.03, 20.688], [-4.057, 11.628, 20.666], [1.37, 8.532, 20.706], [-5.063, 9.644, 21.716], [0.367, 6.546, 21.765], [-1.903, 11.241, 21.686], [-0.335, 0.425, 21.762], [-2.631, 5.074, 21.761], [-3.814, 7.376, 21.729], [1.595, 4.287, 21.755], [-0.715, 8.915, 21.834], [-3.114, 13.541, 21.73], [-1.555, 2.724, 21.783], [-5.908, 7.624, 22.768], [-0.525, 4.589, 22.909], [-2.909, 9.374, 22.755], [2.489, 6.312, 22.848], [0.171, 10.94, 22.811], [-3.245, 6.128, 23.822], [-5.605, 10.858, 23.758], [-0.114, 7.627, 23.852], [-2.5, 12.392, 23.776], [-0.952, 1.59, 23.836]]}}], "notes_on_the_results": {"notes": ["the search could add or remove atoms at the chemical potentials given, as if from a reservoir, and the interface energy includes what that gained; had the two crystals been their only source, with pure elements left over, the same cells would give 1.38 J/m², or less if those elements reacted in turn"]}, "run_times": ["structure search with the learned potential PET-MAD (205 atoms): 1,298 s on 16 vCPUs (AMD EPYC).", "r²SCAN relaxation in our DFT code (205 atoms): 293 s on 16 vCPUs (Intel Xeon).", "r²SCAN single point in our DFT code (205 atoms): 464 s on 60 vCPUs (AMD EPYC)."]}